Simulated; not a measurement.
{"formula": "Y4PdAu3", "space_group": "Pmm2", "property": "electric field gradients and quadrupole couplings", "method": {"name": "r²SCAN", "program": "our DFT code", "known_error": "These runs use's own PAW data, which differ from the ground state's."}, "notes": ["The gradients are for atoms at rest. Vzz is the tensor's principal value of largest size. A coupling is the size of eQVzz/h, for the isotope's tabulated quadrupole moment Q (Stone, IAEA, INDC(NDS)-0833, 2021). A site's number counts its element's sites in the structure's order.", "Spin–orbit coupling is left out, which can move the gradients at and beside Au. In our tests it moved some heavy elements' by next to nothing, and Bi's in Bi₂Se₃ by over half."], "caution": "Some of these results are doubtful; see the notes after them.", "values": {"sites": {"Y1": {"Vzz_1e21_V_per_m2": -1.66, "asymmetry": 0.38}, "Y2": {"Vzz_1e21_V_per_m2": -1.65, "asymmetry": 0.06}, "Y3": {"Vzz_1e21_V_per_m2": 0.65, "asymmetry": 0.55}, "Y4": {"Vzz_1e21_V_per_m2": 1.23, "asymmetry": 0.51}, "Pd": {"Vzz_1e21_V_per_m2": -6.1, "asymmetry": 0.23, "isotope": "105Pd", "quadrupole_coupling_size_MHz": 97.3, "highest_NQR_line_MHz": 28.9}, "Au1": {"Vzz_1e21_V_per_m2": -18.2, "asymmetry": 0.72, "Vzz_axis": "along b", "isotope": "197Au", "quadrupole_coupling_size_MHz": 241, "highest_NQR_line_MHz": 130}, "Au2": {"Vzz_1e21_V_per_m2": 19.5, "asymmetry": 0.15, "Vzz_axis": "along a", "isotope": "197Au", "quadrupole_coupling_size_MHz": 258, "highest_NQR_line_MHz": 130}, "Au3": {"Vzz_1e21_V_per_m2": 19.3, "asymmetry": 0.44, "Vzz_axis": "along a", "isotope": "197Au", "quadrupole_coupling_size_MHz": 256, "highest_NQR_line_MHz": 132}}}, "structure": {"cell": {"a": 3.755, "b": 4.638, "c": 10.779}, "sites": [["Y", "1a", 0, 0, 0], ["Y", "1b", 0, 0.5, 0.2829], ["Y", "1c", 0.5, 0, 0.5106], ["Y", "1d", 0.5, 0.5, 0.7796], ["Pd", "1a", 0, 0, 0.729], ["Au", "1b", 0, 0.5, 0.5595], ["Au", "1c", 0.5, 0, 0.2318], ["Au", "1d", 0.5, 0.5, 0.0554]], "relaxed_in": "r²SCAN", "starting_structure": "a calculated one from the Alexandria database"}, "ground_state": {"method": "r²SCAN", "program": "our DFT code", "energy_above_hull_meV_per_atom": 0, "magnetic_order": "none"}, "notes_on_the_results": {"notes": ["By Löwdin's projections in our DFT code, Au1's d orbitals hold 9.57 electrons, and dxy + dx²−y² − (dxz + dyz)/2 − dz² is +0.01, with z along the axis of Vzz; Au2's d orbitals hold 9.58 electrons, and dxy + dx²−y² − (dxz + dyz)/2 − dz² is −0.02, with z along the axis of Vzz; Au3's d orbitals hold 9.57 electrons, and dxy + dx²−y² − (dxz + dyz)/2 − dz² is −0.03, with z along the axis of Vzz. These counts move charge from anions to cations, so they compare only between sites with like neighbours, and to about 0.03 electron. A positive imbalance makes Vzz more positive, but uneven p orbitals, which aren't counted, often outweigh it.", "The gradient at Pd is what is left of large parts that cancel. In our repeats of gradients over 0.3 × 10²¹ V/m² that passed our other checks, our DFT code's and VASP's sizes differed by over a quarter at 3 of 36 sites of Pd.", "The gradient at Au1, Au2 and Au3 is less sure than the known error says. Those of linear gold(I) were 11 to 38% too small, and those of square-planar gold(III) up to 1.9 mm/s off, most of all where the measured one is near zero.", "At Y1, Y2, Y3, Y4 and Pd, a coarser mesh of k-points may change the gradient by up to a quarter, or by 0.04 × 10²¹ V/m² where it is small."]}, "run_times": {"this_property": ["Our DFT code, r²SCAN single point with electric field gradients (8 atoms, 2,080 k-points): 3.0 min on 4 vCPUs (Intel Xeon).", "Our DFT code, r²SCAN single point with electric field gradients on a coarser k-mesh as a check (8 atoms, 960 k-points): 2.4 min on 4 vCPUs (Intel Xeon).", "Our DFT code, r²SCAN single point (8 atoms, 480 k-points): 53 s on 4 vCPUs (AMD EPYC).", "Together these used 25 vCPU-minutes."]}}